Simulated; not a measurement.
{"material": "Cu(111) on Sc-ended ScB₂(0001) (aluminium diboride structure)", "family": "metal films on borides", "design": {"metal": "Cu(111)", "substrate": "ScB2(0001):Sc"}, "interface": "Cu(111) on Sc-ended ScB₂(0001) (aluminium diboride structure)", "metal_structure": "fcc", "model": "A clean film on a clean face, at 0 K. It is strained to a common cell with at least six of its atoms to a layer, and never to a smaller one or a multiple of that, even where the two lattices match, so it usually meets the face at many different sites. The work of adhesion is the work to part them, or twice the metal's surface energy if that is less. The contact angle follows from it by the Young–Dupré equation.", "method": "r²SCAN+rVV10 with PAW at 450 eV, in the DFT code. The learned potential PET-MAD searched for the face's reconstruction and the film's placing, and DFT relaxed the lowest that it found, with the ceramic's lower half held and the film's outer layers rigid. There is no dipole correction. Each material's crystal and surface energy, and an insulator's band edges, were calculated once beforehand, and aren't among this design's timed runs.", "check_against_measurements": {"summary": "The work of adhesion was compared with published wetting, mostly read at second hand (Samsonov 1973, Passerone 2006 and 2007, and others). Nearly all is of liquid drops, whose works were divided by 0.78, the median ratio of the liquids' measured tensions to the calculated surface energies. On 18 pairs, changes were 1.21 J/m² off, against 1.36 for predicting none. All 18 were calculated to wet fully, though 13 were measured at over 90°, perhaps on oxidised faces. Each value is then twice the metal's surface energy, whatever the substrate. With one disputed pair, Cu on TiB₂, the method is no better than predicting no change. The height is unchecked. Those pairs are all on TiB₂, ZrB₂ and HfB₂, so the other borides are unchecked, as are films of Sb, Bi and compounds.", "properties": {"work of adhesion": {"bar": "missed, with an error in a change of 1.21 J/m² where at most 0.45 was allowed, and 55% of signs right where 80% were needed", "least_change_taken_as_resolved": "1.3 J/m²"}}}, "warnings": ["This face's ending names its highest atoms, or an ionic crystal's highest cation, which needn't make up its whole outer plane."], "work_of_adhesion_J_per_m2": 3.48, "work_to_part_J_per_m2": 3.48, "work_to_part_before_sides_relax_J_per_m2": 3.58, "work_to_part_by_PET_MAD_J_per_m2": 3.19, "given_back_as_sides_relax_J_per_m2": {"film": 0.09, "ceramic": 0.01}, "contact_angle_degrees": 29, "metal_surface_energy_J_per_m2": 1.85, "ceramic_surface_energy_mean_of_both_faces_J_per_m2": 3.67, "first_layer_above_highest_ceramic_atom_angstrom": 2.37, "first_layer_to_nearest_ceramic_atom": {"Cu–B": {"least_angstrom": 3.99, "mean_angstrom": 4.15, "film_atoms": 14, "film_atoms_near_the_least": 13, "near_means_within_angstrom": 0.35}, "Cu–Sc": {"least_angstrom": 2.57, "mean_angstrom": 2.69, "film_atoms": 14, "film_atoms_near_the_least": 14, "near_means_within_angstrom": 0.35}}, "in_the_top_angstrom_of_a_cell_of_the_bare_face": "1 Sc", "area_angstrom2": 76.8, "film_principal_strains": [0.0524, -0.0504], "angle_as_laid_between_film_shortest_in_plane_bond_and_face_shortest_repeat_degrees": 8.9, "k_mesh": [3, 3, 1], "crystals": ["ScB₂ is indexed in P6/mmm, with a = 3.139 Å, c = 3.518 Å, as DFT relaxed it. It started from the Crystallography Open Database's entry 1510831, which PET-MAD relaxed first."], "structure_relaxed_by_PET_MAD": {"cell_angstrom": [[-1.57, 8.156, 0.0], [-9.418, 0.0, 0.0], [0.0, 0.0, 28.282]], "elements": ["B", "B", "B", "B", "B", "B", "B", "B", "B", "B", "B", "B", "B", "B", "B", "B", "B", "B", "Sc", "Sc", "Sc", "Sc", "Sc", "Sc", "Sc", "Sc", "Sc", "B", "B", "B", "B", "B", "B", "B", "B", "B", "B", "B", "B", "B", "B", "B", "B", "B", "B", "Sc", "Sc", "Sc", "Sc", "Sc", "Sc", "Sc", "Sc", "Sc", "B", "B", "B", "B", "B", "B", "B", "B", "B", "B", "B", "B", "B", "B", "B", "B", "B", "B", "Sc", "Sc", "Sc", "Sc", "Sc", "Sc", "Sc", "Sc", "Sc", "Cu", "Cu", "Cu", "Cu", "Cu", "Cu", "Cu", "Cu", "Cu", "Cu", "Cu", "Cu", "Cu", "Cu", "Cu", "Cu", "Cu", "Cu", "Cu", "Cu", "Cu", "Cu", "Cu", "Cu", "Cu", "Cu", "Cu", "Cu", "Cu", "Cu", "Cu", "Cu", "Cu", "Cu", "Cu", "Cu", "Cu", "Cu", "Cu", "Cu", "Cu", "Cu", "Cu", "Cu", "Cu", "Cu", "Cu", "Cu", "Cu", "Cu", "Cu", "Cu", "Cu", "Cu", "Cu", "Cu"], "positions_angstrom": [[-6.283, 1.812, 5.5], [-7.852, 4.531, 5.5], [-9.422, 7.249, 5.5], [-3.143, 1.812, 5.5], [-4.713, 4.531, 5.5], [-6.283, 7.249, 5.5], [-9.422, 1.812, 5.5], [-1.574, 4.531, 5.5], [-3.143, 7.249, 5.5], [-4.71, 0.903, 5.5], [-6.279, 3.622, 5.5], [-7.849, 6.34, 5.5], [-1.57, 0.903, 5.5], [-3.14, 3.622, 5.5], [-4.71, 6.34, 5.5], [-7.849, 0.903, 5.5], [-9.419, 3.622, 5.5], [-1.57, 6.34, 5.5], [-7.85, 8.155, 7.097], [-7.85, 2.717, 7.097], [-9.42, 5.436, 7.097], [-4.711, 8.155, 7.097], [-4.711, 2.717, 7.097], [-6.28, 5.436, 7.097], [-1.571, 8.155, 7.097], [-1.571, 2.717, 7.097], [-3.141, 5.436, 7.097], [-6.279, 1.812, 8.917], [-7.849, 4.531, 8.917], [-9.418, 7.25, 8.917], [-3.139, 1.812, 8.917], [-4.709, 4.531, 8.917], [-6.279, 7.25, 8.917], [-9.418, 1.812, 8.917], [-1.57, 4.531, 8.917], [-3.139, 7.25, 8.917], [-4.709, 0.906, 8.917], [-6.279, 3.625, 8.917], [-7.849, 6.344, 8.917], [-1.57, 0.906, 8.917], [-3.139, 3.625, 8.917], [-4.709, 6.344, 8.917], [-7.849, 0.906, 8.917], [-9.418, 3.625, 8.917], [-1.57, 6.344, 8.917], [-6.279, 0.006, 10.673], [-7.848, 2.723, 10.675], [-9.418, 5.44, 10.669], [-3.142, 0.005, 10.673], [-4.71, 2.723, 10.682], [-6.278, 5.44, 10.673], [-0.002, 0.004, 10.668], [-1.572, 2.723, 10.674], [-3.14, 5.439, 10.673], [-6.283, 1.816, 12.476], [-7.847, 4.536, 12.46], [-9.42, 7.252, 12.45], [-3.143, 1.814, 12.473], [-4.705, 4.534, 12.474], [-6.283, 7.252, 12.457], [-9.421, 1.813, 12.458], [-1.565, 4.534, 12.462], [-3.14, 7.251, 12.452], [-4.713, 0.909, 12.472], [-6.276, 3.628, 12.476], [-7.848, 6.347, 12.451], [-1.571, 0.905, 12.458], [-3.135, 3.627, 12.475], [-4.705, 6.345, 12.458], [-7.854, 0.908, 12.46], [-9.415, 3.628, 12.458], [-1.568, 6.346, 12.45], [-6.3, -0.01, 14.174], [-7.865, 2.729, 14.18], [-9.409, 5.454, 14.174], [-3.136, -0.012, 14.172], [-4.706, 2.724, 14.196], [-6.278, 5.461, 14.175], [-0.008, -0.003, 14.172], [-1.552, 2.713, 14.176], [-3.112, 5.46, 14.177], [-2.955, 1.138, 16.562], [-4.709, 2.751, 16.807], [-7.239, 2.063, 16.646], [-0.42, 1.59, 16.515], [-3.976, 5.052, 16.629], [-6.457, 4.376, 16.584], [-8.995, 3.911, 16.515], [-2.185, 3.452, 16.615], [-5.499, 6.84, 16.512], [-8.002, 6.249, 16.492], [-1.305, 5.71, 16.53], [-5.46, 0.467, 16.617], [-9.684, 7.958, 16.525], [-2.991, 7.418, 16.496], [-1.59, 0.764, 18.642], [-3.248, 2.529, 18.726], [-5.891, 1.905, 18.744], [-8.473, 1.329, 18.664], [-2.394, 4.873, 18.679], [-5.001, 4.263, 18.735], [-7.588, 3.662, 18.672], [-0.712, 3.104, 18.642], [-4.074, 6.599, 18.651], [-6.656, 6.009, 18.633], [-9.232, 5.439, 18.612], [-5.716, 8.349, 18.673], [-8.326, 7.752, 18.644], [-1.496, 7.18, 18.626], [-0.198, 0.525, 20.726], [-1.879, 2.273, 20.726], [-4.458, 1.69, 20.726], [-7.037, 1.108, 20.726], [-0.982, 4.603, 20.726], [-3.561, 4.021, 20.726], [-6.14, 3.438, 20.726], [-8.719, 2.855, 20.726], [-2.664, 6.351, 20.726], [-5.243, 5.768, 20.726], [-7.822, 5.186, 20.726], [-4.346, 8.099, 20.726], [-6.925, 7.516, 20.726], [-9.504, 6.934, 20.726], [-3.038, 1.302, 22.782], [-4.72, 3.05, 22.782], [-7.299, 2.467, 22.782], [-0.459, 1.884, 22.782], [-3.823, 5.38, 22.782], [-6.402, 4.797, 22.782], [-8.98, 4.215, 22.782], [-2.141, 3.632, 22.782], [-5.505, 7.128, 22.782], [-8.084, 6.545, 22.782], [-1.244, 5.963, 22.782], [-5.617, 0.719, 22.782], [-9.765, 8.293, 22.782], [-2.926, 7.71, 22.782]]}, "structure_relaxed_by_DFT": {"cell_angstrom": [[-1.57, 8.156, 0.0], [-9.418, 0.0, 0.0], [0.0, 0.0, 28.282]], "elements": ["B", "B", "B", "B", "B", "B", "B", "B", "B", "B", "B", "B", "B", "B", "B", "B", "B", "B", "Sc", "Sc", "Sc", "Sc", "Sc", "Sc", "Sc", "Sc", "Sc", "B", "B", "B", "B", "B", "B", "B", "B", "B", "B", "B", "B", "B", "B", "B", "B", "B", "B", "Sc", "Sc", "Sc", "Sc", "Sc", "Sc", "Sc", "Sc", "Sc", "B", "B", "B", "B", "B", "B", "B", "B", "B", "B", "B", "B", "B", "B", "B", "B", "B", "B", "Sc", "Sc", "Sc", "Sc", "Sc", "Sc", "Sc", "Sc", "Sc", "Cu", "Cu", "Cu", "Cu", "Cu", "Cu", "Cu", "Cu", "Cu", "Cu", "Cu", "Cu", "Cu", "Cu", "Cu", "Cu", "Cu", "Cu", "Cu", "Cu", "Cu", "Cu", "Cu", "Cu", "Cu", "Cu", "Cu", "Cu", "Cu", "Cu", "Cu", "Cu", "Cu", "Cu", "Cu", "Cu", "Cu", "Cu", "Cu", "Cu", "Cu", "Cu", "Cu", "Cu", "Cu", "Cu", "Cu", "Cu", "Cu", "Cu", "Cu", "Cu", "Cu", "Cu", "Cu", "Cu"], "positions_angstrom": [[-6.283, 1.812, 5.5], [-7.852, 4.531, 5.5], [-9.422, 7.249, 5.5], [-3.143, 1.812, 5.5], [-4.713, 4.531, 5.5], [-6.283, 7.249, 5.5], [-9.422, 1.812, 5.5], [-1.574, 4.531, 5.5], [-3.143, 7.249, 5.5], [-4.71, 0.903, 5.5], [-6.279, 3.622, 5.5], [-7.849, 6.34, 5.5], [-1.57, 0.903, 5.5], [-3.14, 3.622, 5.5], [-4.71, 6.34, 5.5], [-7.849, 0.903, 5.5], [-9.419, 3.622, 5.5], [-1.57, 6.34, 5.5], [-7.85, 8.155, 7.097], [-7.85, 2.717, 7.097], [-9.42, 5.436, 7.097], [-4.711, 8.155, 7.097], [-4.711, 2.717, 7.097], [-6.28, 5.436, 7.097], [-1.571, 8.155, 7.097], [-1.571, 2.717, 7.097], [-3.141, 5.436, 7.097], [-6.279, 1.812, 8.917], [-7.849, 4.531, 8.917], [-9.418, 7.25, 8.917], [-3.139, 1.812, 8.917], [-4.709, 4.531, 8.917], [-6.279, 7.25, 8.917], [-9.418, 1.812, 8.917], [-1.57, 4.531, 8.917], [-3.139, 7.25, 8.917], [-4.709, 0.906, 8.917], [-6.279, 3.625, 8.917], [-7.849, 6.344, 8.917], [-1.57, 0.906, 8.917], [-3.139, 3.625, 8.917], [-4.709, 6.344, 8.917], [-7.849, 0.906, 8.917], [-9.418, 3.625, 8.917], [-1.57, 6.344, 8.917], [-6.28, 0.001, 10.652], [-7.848, 2.719, 10.652], [-9.418, 5.436, 10.649], [-3.142, -0.001, 10.651], [-4.71, 2.718, 10.656], [-6.278, 5.437, 10.652], [-0.001, -0.0, 10.649], [-1.572, 2.717, 10.65], [-3.14, 5.435, 10.652], [-6.283, 1.811, 12.459], [-7.849, 4.532, 12.438], [-9.422, 7.251, 12.434], [-3.14, 1.81, 12.452], [-4.708, 4.532, 12.459], [-6.282, 7.25, 12.441], [-9.421, 1.81, 12.437], [-1.568, 4.532, 12.44], [-3.14, 7.249, 12.437], [-4.714, 0.903, 12.456], [-6.282, 3.625, 12.458], [-7.851, 6.343, 12.439], [-1.573, 0.904, 12.434], [-3.139, 3.625, 12.456], [-4.709, 6.342, 12.441], [-7.855, 0.904, 12.443], [-9.42, 3.626, 12.438], [-1.57, 6.342, 12.434], [-6.304, -0.017, 14.14], [-7.873, 2.725, 14.136], [-9.415, 5.446, 14.133], [-3.137, -0.018, 14.131], [-4.709, 2.714, 14.141], [-6.282, 5.455, 14.136], [-0.012, -0.008, 14.134], [-1.557, 2.708, 14.132], [-3.117, 5.452, 14.142], [-2.976, 1.145, 16.498], [-4.722, 2.773, 16.706], [-7.251, 2.084, 16.58], [-0.427, 1.602, 16.447], [-3.977, 5.073, 16.57], [-6.466, 4.4, 16.533], [-9.004, 3.918, 16.448], [-2.194, 3.456, 16.544], [-5.518, 6.853, 16.462], [-8.016, 6.26, 16.422], [-1.314, 5.719, 16.472], [-5.48, 0.482, 16.556], [-9.699, 7.97, 16.481], [-3.006, 7.428, 16.431], [-1.593, 0.77, 18.555], [-3.258, 2.531, 18.635], [-5.886, 1.913, 18.653], [-8.472, 1.33, 18.582], [-2.396, 4.87, 18.599], [-5.0, 4.265, 18.648], [-7.588, 3.667, 18.598], [-0.71, 3.108, 18.566], [-4.076, 6.602, 18.575], [-6.658, 6.013, 18.568], [-9.234, 5.444, 18.545], [-5.719, 8.352, 18.593], [-8.326, 7.754, 18.574], [-1.505, 7.18, 18.554], [-0.189, 0.515, 20.632], [-1.871, 2.263, 20.632], [-4.45, 1.68, 20.632], [-7.029, 1.097, 20.632], [-0.974, 4.593, 20.632], [-3.553, 4.011, 20.632], [-6.132, 3.428, 20.632], [-8.71, 2.845, 20.632], [-2.656, 6.341, 20.632], [-5.235, 5.758, 20.632], [-7.814, 5.176, 20.632], [-4.338, 8.089, 20.632], [-6.916, 7.506, 20.632], [-9.495, 6.924, 20.632], [-3.03, 1.292, 22.687], [-4.711, 3.04, 22.687], [-7.29, 2.457, 22.687], [-0.451, 1.874, 22.687], [-3.814, 5.37, 22.687], [-6.393, 4.787, 22.687], [-8.972, 4.205, 22.687], [-2.133, 3.622, 22.687], [-5.496, 7.118, 22.687], [-8.075, 6.535, 22.687], [-1.236, 5.952, 22.687], [-5.608, 0.709, 22.687], [-9.757, 8.283, 22.687], [-2.918, 7.7, 22.687]]}, "run_times": ["search of a film's placings with PET-MAD (137 atoms): 70 s on 16 vCPUs (AMD EPYC).", "r²SCAN+rVV10 relaxation of a slab, 5 runs (56 to 137 atoms): 51 to 327 s each on 16 vCPUs (AMD EPYC, Intel Xeon)."]}